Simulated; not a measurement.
{"formula": "ZrCoPdAl", "space_group": "F-43m", "property": "plasma frequency and Fermi velocity", "method": {"name": "r²SCAN", "program": "The DFT code and BoltzTraP2 26.3.1", "known_error": "In our tests on 28 metals, its plasma frequencies missed the measured ones by 13% in the median and were mostly too high, most of all in the magnets Fe and FeSn, at 1.7 and 2.6 times the measured."}, "notes": ["BoltzTraP2 interpolated the bands from 168 irreducible k-points. The sums over the Fermi surface are at 300 K, without spin–orbit coupling. The plasma frequency is Drude's, unscreened. All electrons are taken to have one mean free path λ, which isn't calculated. Correlations that make electrons heavier are left out.", "These are the figures of the magnetic order that is given, and can change much with that order.", "The remaining notes are on the crystal's structure and ground state.", "r²SCAN puts the magnetic metals Cr, Fe and Co too low in energy beside many of their compounds, so one that has been made can seem unstable, most of all where that element is among its competing phases.", "r²SCAN can give a metal moments that are too large, or that the real one lacks, and can choose the wrong order."], "caution": "The crystal's structure or ground state is in some doubt; see the notes after the results.", "values": {"plasma_frequency_eV": 3.56, "rms_fermi_velocity_1e5_m_per_s": 4.68, "resistivity_times_mean_free_path_1e-16_ohm_m2": 18.6}, "structure": {"cell": {"a": 6.292}, "sites": [["Zr", "4a", 0, 0, 0], ["Co", "4c", 0.25, 0.25, 0.25], ["Pd", "4d", 0.75, 0.75, 0.75], ["Al", "4b", 0.5, 0.5, 0.5]], "relaxed_in": "r²SCAN", "starting_structure": "a calculated one from the Open Quantum Materials Database"}, "ground_state": {"method": "r²SCAN", "program": "dft", "energy_above_hull_meV_per_atom": 33, "magnetic_order": "antiferromagnetic"}, "notes_on_the_results": {"notes": ["On their own k-mesh, these sums have 0.34 states per eV and atom at the Fermi level.", "The remaining notes are on the crystal's structure and ground state.", "In its magnetic order, a distortion strains the crystal by up to 0.2%, which is averaged out in the structure that is given."]}, "run_times": {"this_property": ["r²SCAN single point with band energies, 3 runs (8 atoms, 1,728 k-points, spin-polarised): from 30 s (bands at 168 k-points) to 64 s (bands at 320 k-points) on 16 vCPUs (Intel Xeon), summing to 2.5 min.", "BoltzTraP2, band interpolation and Boltzmann transport, 2 runs (8 atoms, 8 bands): 5 s (72 irreducible k-points) and 5 s (168 irreducible k-points) on 4 vCPUs (AMD EPYC).", "Together these used 41 vCPU-minutes."]}}